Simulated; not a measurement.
{"formula": "BaNi2SbAs", "space_group": "I4mm", "property": "electric field gradients and quadrupole couplings", "method": {"name": "r²SCAN", "program": "our DFT code", "known_error": "In our tests on 74 crystals, 83 quadrupole couplings of various elements lay typically 10% from the measured ones, and within 25% four times in five, though small ones can be far off."}, "notes": ["The gradients are for atoms at rest. Vzz is the tensor's principal value of largest size. A coupling is the size of eQVzz/h, for the isotope's tabulated quadrupole moment Q (Stone, IAEA, INDC(NDS)-0833, 2021).", "Spin–orbit coupling is left out, which can move the gradients at and beside Sb. In our tests it moved some heavy elements' by next to nothing, and Bi's in Bi₂Se₃ by over half.", "The gradient at Ni is less sure than the known error says. In our repeats of gradients over 0.3 × 10²¹ V/m² that passed our other checks, our DFT code's and VASP's sizes differed by over a quarter at 17 of 48 sites of Ni and 12 of 44 of Ir, against 4% of all others."], "caution": "Some of these results are doubtful; see the notes after them.", "values": {"sites": {"Ba": {"Vzz_1e21_V_per_m2": -3.44, "asymmetry": 0.0, "isotope": "137Ba", "quadrupole_coupling_size_MHz": 19.6, "highest_NQR_line_MHz": 9.82}, "Ni": {"Vzz_1e21_V_per_m2": 0.88, "asymmetry": 0.28, "isotope": "61Ni", "quadrupole_coupling_size_MHz": 3.43, "highest_NQR_line_MHz": 1.74}, "Sb": {"Vzz_1e21_V_per_m2": 4.53, "asymmetry": 0.0, "isotope": "121Sb", "quadrupole_coupling_size_MHz": 59.5, "highest_NQR_line_MHz": 17.8}, "As": {"Vzz_1e21_V_per_m2": 6.88, "asymmetry": 0.0, "Vzz_axis": "along c", "isotope": "75As", "quadrupole_coupling_size_MHz": 51.7, "highest_NQR_line_MHz": 25.9}}}, "structure": {"cell": {"a": 4.244, "c": 12.165}, "sites": [["Ba", "2a", 0, 0, 0], ["Ni", "4b", 0, 0.5, 0.2313], ["Sb", "2a", 0, 0, 0.3401], ["As", "2a", 0, 0, 0.6495]], "relaxed_in": "r²SCAN", "starting_structure": "a calculated one from the Open Quantum Materials Database"}, "ground_state": {"method": "r²SCAN", "program": "our DFT code", "energy_above_hull_meV_per_atom": 61, "magnetic_order": "none"}, "notes_on_the_results": {"notes": ["By Löwdin's projections, As's p orbital along the axis of Vzz holds 1.24 electrons, and the two across it 1.31 each on average. These counts move charge from anions to cations, so they compare only between sites with like neighbours, and to about 0.03 electron. In our tests an imbalance of under 0.2 electron followed the gradient poorly.", "At Ba, Ni and Sb, a coarser mesh of k-points may change the gradient by up to a quarter, or by 0.04 × 10²¹ V/m² where it is small."]}, "run_times": {"this_property": ["Our DFT code, r²SCAN single point with electric field gradients (5 atoms, 4,000 k-points): 25 s on 16 vCPUs (AMD EPYC).", "Our DFT code, r²SCAN single point with electric field gradients (5 atoms, 1,728 k-points): 35 s on 4 vCPUs (AMD EPYC).", "Our DFT code, r²SCAN single point (5 atoms, 800 k-points): 24 s on 4 vCPUs (AMD EPYC).", "Together these used 11 vCPU-minutes."]}}